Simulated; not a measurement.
{"formula": "VCu2Au3", "space_group": "P4/mmm", "property": "plasma frequency and Fermi velocity", "method": {"name": "r²SCAN", "program": "The DFT code and BoltzTraP2 26.3.1", "known_error": "In our tests on 28 metals, its plasma frequencies missed the measured ones by 13% in the median and were mostly too high, most of all in the magnets Fe and FeSn, at 1.7 and 2.6 times the measured."}, "notes": ["BoltzTraP2 interpolated the bands from 273 irreducible k-points. The sums over the Fermi surface are at 300 K, without spin–orbit coupling. The plasma frequency is Drude's, unscreened. All electrons are taken to have one mean free path λ, which isn't calculated. Correlations that make electrons heavier are left out.", "These are the figures of the magnetic order that is given, and can change much with that order.", "The remaining notes are on the crystal's structure and ground state.", "r²SCAN can give a metal moments that are too large, or that the real one lacks, and can choose the wrong order."], "caution": "The crystal's structure or ground state is in some doubt; see the notes after the results.", "values": {"plasma_frequency_eV": 4.92, "rms_fermi_velocity_1e5_m_per_s": 6.03, "resistivity_times_mean_free_path_1e-16_ohm_m2": 13.2, "lowest_plasma_frequency_eV": 3.53, "highest_plasma_frequency_eV": 5.48, "resistivity_times_mean_free_path_along_best_axis_1e-16_ohm_m2": 11.0, "resistivity_times_mean_free_path_along_worst_axis_1e-16_ohm_m2": 22.3}, "structure": {"cell": {"a": 2.941, "c": 10.442}, "sites": [["V", "1a", 0, 0, 0], ["Cu", "2g", 0, 0, 0.3411], ["Au", "1d", 0.5, 0.5, 0.5], ["Au", "2h", 0.5, 0.5, 0.1785]], "relaxed_in": "r²SCAN", "starting_structure": "a calculated one from the Alexandria database"}, "ground_state": {"method": "r²SCAN", "program": "dft", "energy_above_hull_meV_per_atom": 22, "magnetic_order": "antiferromagnetic"}, "notes_on_the_results": {"notes": ["The plasma frequency is 5.48 eV in the ab plane and 3.53 along c, with a root mean square of 4.92. On their own k-mesh, these sums have 0.38 states per eV and atom at the Fermi level.", "The resistivity times λ is 11.0 × 10⁻¹⁶ Ω m² in the ab plane and 22.3 along c, with a harmonic mean of 13.2.", "The remaining notes are on the crystal's structure and ground state.", "The crystal's relaxation moved far from the starting structure."]}, "run_times": {"this_property": ["r²SCAN single point with band energies, 5 runs (12 atoms, 576 k-points, spin-polarised): from 13 s (bands at 60 k-points) to 95 s (bands at 320 k-points) on 16 vCPUs, summing to 4.2 min.", "BoltzTraP2, band interpolation and Boltzmann transport, 3 runs (12 atoms, 18 bands): from 11 s (60 irreducible k-points) to 14 s (119 irreducible k-points) on 4 vCPUs (Intel Xeon), summing to 38 s.", "Together these used 69 vCPU-minutes."]}}